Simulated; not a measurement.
{"formula": "Y5SnGe2", "space_group": "I4/mcm", "property": "Bader charges", "method": {"name": "r²SCAN, with Bader's analysis of the density", "program": "our DFT code", "known_error": "In our tests on over 100 crystals, our DFT code's and VASP's mean charges of an element differed by 0.01 e in the median, and by about 0.3 e at most, in perchlorates, where our DFT code's match a calculation with all the electrons."}, "notes": ["Sites are numbered by element in the order of the structure's list, and are given only where an element's atoms differ by 0.05 e or more.", "A Bader charge is not an oxidation state: in a salt it's usually smaller, and in an alloy it also counts how the atoms share the space.", "Our own script averages the atoms' charges, and gives any maximum of the density on a bond between two like atoms of a non-metal or metalloid to those atoms.", "Electrons between the atoms, as in an electride, count as an atom's unless the density has a maximum there.", "The values leave out spin–orbit coupling."], "caution": "The crystal's structure or ground state is in some doubt; see the notes after the results.", "values": {"mean_charges_e": {"Y": 1.42, "Sn": -2.43, "Ge": -2.18}, "charges_of_unlike_sites_e": {"Y1": 1.51, "Y2": 1.39}, "mean_basin_volumes_Å3": {"Y": 19.2, "Sn": 46.3, "Ge": 33.2}, "electrons_outside_the_atoms_per_formula_unit": 0.3}, "structure": {"cell": {"a": 7.9, "c": 13.57}, "sites": [["Y", "4c", 0, 0, 0], ["Y", "16l", 0.1559, 0.6559, 0.1411], ["Sn", "4a", 0, 0, 0.25], ["Ge", "8h", 0.3505, 0.8505, 0]], "relaxed_in": "r²SCAN", "starting_structure": "a calculated one from the Alexandria database"}, "ground_state": {"method": "r²SCAN", "program": "our DFT code", "energy_above_hull_meV_per_atom": 31, "magnetic_order": "ferromagnetic", "kind_of_order_is_decided_in_this_method": false}, "notes_on_the_results": {"notes": ["The density has maxima away from the nuclei, whose 0.30 electrons per formula unit belong to no atom.", "The remaining notes are on the crystal's structure and ground state.", "The magnetic order is undecided, since the lowest states are too close to rank with confidence. DFT often gives a metal weak moments that the real one lacks, so this one's may not be real."]}, "run_times": {"this_property": ["Our DFT code, r²SCAN single point with Bader charges (16 atoms, 245 k-points, spin-polarised): 40 s on 16 vCPUs (AMD EPYC)."]}}